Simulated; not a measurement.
{"fragment": "SiI2(CH3)2", "formula": "SiC2H6I2", "face": "Cu(111)", "about": "Part of a network of reactions for the thermal atomic layer deposition of Cu on itself. The slab was cut from the crystal at rev-vdW-DF2's lattice (a = 3.608 Å), and is 6.2 Å thick, with its lowest 50% of atoms held. In rev-vdW-DF2's tests of this slab with Cl, CO and an adatom, a finer k-mesh than the energies' moved an energy of adsorption by up to 0.02 eV (1.4%), a wider cell (where the site was the same) by 0.03 eV (2.2%), and more held layers by 0.04 eV (3.0%), where the percentages are of those energies' mean size.", "method": "Plane-wave PAW DFT. rev-vdW-DF2 made the structures and vibrations, from starts that learned potentials proposed, and r²SCAN+rVV10, optB88-vdW and RPBE are single points on those structures. optB88-vdW is close kin to rev-vdW-DF2, so their agreement shows little, and RPBE has no dispersion, so it binds large fragments too weakly. A star marks what is adsorbed. Each fragment is alone in its cell on a clean face, where a film that grows is crowded and rough. Energies are electronic, with no zero-point energy unless they say so. The slab is Cu64, with its lowest 32 atoms held, in a cell of 0.90 nm² by 25 Å, with a dipole correction. Its k-mesh is 2×2 shifted for structures and 4×4 shifted for energies, which are extrapolated from a Gaussian smearing of 0.2 eV. Each energy had a search for lower electronic states. rev-vdW-DF2's also tested for a magnet, and the other methods have spin only where it found one. Free molecules and solids were relaxed in rev-vdW-DF2 too, in cells and meshes of their own, and each method has one cutoff for them and the slab. Atoms count as bonded within 1.22 times the sum of their covalent radii plus 0.1 Å, and hollows of different stacking aren't told apart. Wavenumbers are with the slab held still, so by the reduced mass the stretch of a bond to one of its atoms is too low, by up to about half where that atom is much the lighter.", "search": "The learned potential PET-MAD relaxed 112 starts, which were made by bringing the free molecule down onto the face, so a form that lies behind a barrier isn't among them. It then tried 96 changes to the lowest. Another learned potential relaxed 144 more starts. DFT relaxed 5 of the proposed structures.", "known_errors": ["Against 9 binding energies of H, O and small molecules on Ru, Rh and Ir, derived from measurements, the mean absolute error was 0.33 eV (29% of the mean size) in rev-vdW-DF2, 0.49 (43%) in r²SCAN+rVV10, 0.33 (29%) in optB88-vdW and 0.29 (25%) in RPBE. In rev-vdW-DF2, all of them were too strong. RPBE's error is mostly that of NH₃ and two alkanes, which it binds too weakly or not at all. In rev-vdW-DF2, 7 differences between them of over 0.2 eV (0.61 on average) were 25% off, and 100% had the right sign. So rev-vdW-DF2 missed our pass mark (0.2 eV and 25%, with differences under 50% off and 85% right in sign). Trends between faces are barely tested. No measured case had a halogen, a precursor or a large ligand, or was on Mo or a compound.", "A random 75 early fragments were searched again, about three times as hard and from another seed. In rev-vdW-DF2 that found a state over 0.1 eV lower (3% of a mean formation energy) in 6 of them, by at most 0.8 eV. The larger ones among them had had about 50 to 65 starts on PET-MAD, where later ones have 112."], "adsorption_energy_eV": {"reaction": "SiI2(CH3)2(g) → SiI2(CH3)2*", "rev-vdW-DF2": -0.75, "r²SCAN+rVV10": -0.99, "optB88-vdW": -0.85, "RPBE": 0.43, "range": "1.42 eV, 188% of their mean size (0.24 eV without RPBE)", "signs": "differ, but only by RPBE's"}, "formation_energy_eV": {"reaction": "2 CH4(g) + SiH4(g) + 2 HI(g) → SiI2(CH3)2* + 4 H2(g)", "rev-vdW-DF2": -1.9, "r²SCAN+rVV10": -2.18, "optB88-vdW": -2.03, "RPBE": -0.32, "range": "1.86 eV, 116% of their mean size (0.28 eV without RPBE)", "signs": "agree"}, "desorption": {"about": "Whole, by detailed balance with an ideal gas, assuming that every collision sticks with no barrier, on 15 sites a nm². It may react sooner. The adsorbate's atoms vibrate harmonically on a rigid slab, with imaginary modes and those under 50 cm⁻¹ raised to that, which understates the entropy of what is loosely bound.", "°C": [200, 300, 400], "rev-vdW-DF2_zero_point_change_on_adsorbing_eV": -0.0, "free_energy_of_adsorption_at_10_Pa_eV": {"rev-vdW-DF2": [0.54, 0.79, 1.05], "r²SCAN+rVV10": [0.3, 0.56, 0.81], "optB88-vdW": [0.44, 0.69, 0.95]}, "log10_rate_constant_per_s": {"rev-vdW-DF2": [9.4, 10.6, 11.4], "r²SCAN+rVV10": [6.9, 8.5, 9.7], "optB88-vdW": [8.3, 9.7, 10.7], "range": [2.5, 2.1, 1.7]}, "unbound_at_this_structure_or_too_weakly_bound_for_a_rate_in": ["RPBE"]}, "in_rev-vdW-DF2": {"bonded": "I to 1 Cu (×2)", "bonds_to_the_slab_Å": {"I10–Cu(s)": [2.9], "I11–Cu(s)": [2.9]}, "own_bonds_Å": {"C1–Si5": 1.87, "Si5–C6": 1.86, "Si5–I10": 2.51, "Si5–I11": 2.5}, "bader_charge_e": 0.11, "bader_charges_e": {"C1": -0.72, "Si5": 2.26, "C6": -0.76, "I10": -0.43, "I11": -0.44}, "work_function_eV": {"clean": 5.02, "with_it": 3.48}, "d_band_centre_of_the_bonded_atoms_when_clean_eV": -2.44, "largest_move_of_a_slab_atom_Å": 0.05, "wavenumbers_cm-1": "9 13 16 34 39 47 80 127 153 156 161 169 173 273 323 645 684 734 768 780 837 1231 1238 1380 1383 1397 1405 2910 2942 2987 3016 3018 3041", "structure_Å": "C1 0.00 0.00 5.76; H2 -0.96 -0.52 5.88; H3 -0.06 0.98 6.26; H4 0.79 -0.60 6.25; Si5 0.42 0.24 3.96; C6 2.04 1.12 3.65; H7 2.23 1.24 2.57; H8 2.01 2.12 4.11; H9 2.87 0.54 4.09; I10 0.48 -2.00 2.84; I11 -1.43 1.53 2.86; Cu(s) 0.28 -1.25 0.04; Cu(s) -1.01 0.97 0.04"}, "run_times": ["a search for a fragment's poses with the learned potential PET-MAD (75 atoms): 669 s on 16 vCPUs (AMD EPYC).", "relaxations with a learned potential, and not DFT (75 atoms): 18 s on one shared H100.", "rev-vdW-DF2 relaxation of a slab, 6 runs (64 to 75 atoms): 33 to 685 s each on 16 vCPUs (AMD EPYC, Intel Xeon).", "rev-vdW-DF2 single point on a slab, with a search for lower electronic states, 3 runs (64 to 75 atoms): 22 to 1,121 s each on 16 vCPUs (AMD EPYC, Intel Xeon).", "r²SCAN+rVV10 single point on a slab, with a search for lower electronic states, 2 runs (64 to 75 atoms): 210 to 426 s each on 16 vCPUs (AMD EPYC).", "optB88-vdW single point on a slab, with a search for lower electronic states, 2 runs (64 to 75 atoms): 61 to 73 s each on 16 vCPUs (AMD EPYC, Intel Xeon).", "RPBE single point on a slab, with a search for lower electronic states, 2 runs (64 to 75 atoms): 50 to 58 s each on 16 vCPUs (AMD EPYC).", "rev-vdW-DF2 force constants of an adsorbate by finite differences in the DFT code, 2 runs (75 atoms): 341 to 659 s each on 16 vCPUs (AMD EPYC)."]}